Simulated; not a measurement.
{"formula": "FeTiF6", "space_group": "P-1", "property": "electric field gradients and quadrupole couplings", "method": {"name": "r²SCAN+U (U = 2.5 eV on Fe and 1.4 eV on Ti)", "program": "dft", "known_error": "In our tests on 74 crystals, none a known magnet or with a U, 83 quadrupole couplings lay typically 10% from the measured ones, but small ones can be far off, and in four salts with nearly degenerate d orbitals Fe's Mössbauer splittings were mostly 1.6 to 3 times too large."}, "notes": ["The gradients are for atoms at rest. Vzz is the tensor's principal value of largest size. A coupling is the size of eQVzz/h, for the isotope's tabulated quadrupole moment Q (Stone, IAEA, INDC(NDS)-0833, 2021). A site's number counts its element's sites in the structure's order.", "The gradients are those of the magnetic state, whose order, uneven filling of the orbitals or slight distortion can give a site a gradient or an asymmetry that the structure's symmetry forbids. Where it makes a site's atoms differ, the largest is given. An NQR line leaves out the hyperfine field of that order, which would split it.", "The remaining notes are on the crystal's structure and ground state.", "In our tests on five chlorides and bromides, the gap in r²SCAN with a U was up to 1.5 eV too narrow. We have tested no fluoride, whose gap may be several eV too narrow.", "r²SCAN+U can choose the wrong magnetic order, or give one to a crystal that really has none.", "With a U, an order of the d orbitals can distort a crystal far more than it really does."], "caution": "The crystal's structure or ground state is in some doubt; see the notes after the results.", "structure": {"cell": {"a": 5.184, "b": 5.191, "c": 5.481, "alpha": 90.61, "beta": 118.04, "gamma": 119.42}, "sites": [["Fe", "1a", 0, 0, 0], ["Ti", "1g", 0, 0.5, 0.5], ["F", "2i", 0.1026, 0.8451, 0.7399], ["F", "2i", 0.1081, 0.7374, 0.267], ["F", "2i", 0.471, 0.6286, 0.7366]], "relaxed_in": "r²SCAN+U (U = 2.5 eV on Fe and 1.4 eV on Ti)", "starting_structure": "a calculated one, made by putting other elements into a structure from the Materials Project or the Crystallography Open Database and relaxing it with the learned potential PET-OMat"}, "values": {"sites": {"Fe": {"Vzz_1e21_V_per_m2": 19.4, "asymmetry": 0.04}, "Ti": {"Vzz_1e21_V_per_m2": 1.89, "asymmetry": 0.16, "Vzz_axis": "towards a neighbouring F", "isotope": "49Ti", "quadrupole_coupling_size_MHz": 11.3, "highest_NQR_line_MHz": 2.41}, "F1": {"Vzz_1e21_V_per_m2": 8.76, "asymmetry": 0.16}, "F2": {"Vzz_1e21_V_per_m2": 8.04, "asymmetry": 0.19}, "F3": {"Vzz_1e21_V_per_m2": 8.02, "asymmetry": 0.16}}}, "ground_state": {"method": "r²SCAN+U", "program": "dft", "energy_above_hull_meV_per_atom": 0, "magnetic_order": "antiferromagnetic"}, "notes_on_the_results": {"notes": ["The remaining notes are on the crystal's structure and ground state.", "The crystal's relaxation began in space group R-3 with 8 atoms in the primitive cell, and didn't keep that symmetry.", "The electrons with a U may settle in several states, and this is the lowest that a search found in this cell."]}, "run_times": {"this_property": ["r²SCAN+U single point with electric field gradients (16 atoms, 196 k-points, spin-polarised): 22 s on 16 vCPUs (AMD EPYC)."]}}